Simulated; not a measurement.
{"formula": "YCoPdSi2", "space_group": "I-4m2", "property": "altermagnetism and spin splitting", "method": {"name": "r²SCAN", "program": "dft", "known_error": "Its classing of a given order agreed with a second analysis for all 137 antiferromagnets in our tests, so it is as sure as the calculated order and structure."}, "notes": ["The remaining notes are on the crystal's structure and ground state.", "r²SCAN puts the magnetic metals Cr, Fe and Co too low in energy beside many of their compounds, so one that has been made can seem unstable, most of all where that element is among its competing phases.", "r²SCAN can give a metal moments that are too large, or that the real one lacks, and can choose the wrong order."], "structure": {"cell": {"a": 4.032, "c": 9.833}, "sites": [["Y", "2a", 0, 0, 0], ["Co", "2c", 0, 0.5, 0.25], ["Pd", "2d", 0, 0.5, 0.75], ["Si", "4e", 0, 0, 0.3779]], "relaxed_in": "r²SCAN", "starting_structure": "a calculated one from the Open Quantum Materials Database"}, "values": {"is_altermagnet": false, "largest_spin_moment_within_a_sphere_μB": 1.36}, "ground_state": {"method": "r²SCAN", "program": "dft", "energy_above_hull_meV_per_atom": 25, "magnetic_order": "antiferromagnetic"}, "notes_on_the_results": {"notes": ["In the calculated order, spins are opposed in all of the Co–Co pairs at 4.03 Å and in half at 5.68 Å. The real crystal's pattern can be another.", "It isn't an altermagnet, since a translation takes one spin's atoms to the other's, which makes the two spins' bands the same at every k-point. None of the orders that were searched is one."]}}